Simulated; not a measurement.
{"title": "Infrared bands before and after a step. Co-reactant's ligand exchange, on α-cristobalite SiO₂(101) with 4.9 single silanols per nm²: first HfBr₄ binds at O–H and loses Br as HBr; and in this step H₂O replaces the grafted group's Br with OH, releasing HBr", "sort": "co-reactant's ligand exchange", "process": "Steps of this sort occur in a co-reactant's half-cycle of atomic layer deposition. These molecules and this surface are one of many combinations that were calculated for comparison, and need not be a working process.", "equation": "O–HfBr₃* + H₂O → O–HfBr₂(OH)* + HBr", "notation": "A star marks what is bound to the surface. The atoms before a grafted atom count the surface's hydrogens that its ligands have taken, and it may be bonded to more.", "surface": "α-cristobalite SiO₂(101) with 4.9 single silanols per nm², carrying the product of O–H* + HfBr₄ → O–HfBr₃* + HBr. Its Hf atom is bonded to one O and one OH of the face's own", "molecules": ["HfBr₄, hafnium tetrabromide", "H₂O, water", "HBr, hydrogen bromide"], "series": [{"series": "on several surfaces: first HfBr₄ binds at X–H and loses Br as HBr; and in this step H₂O replaces the grafted group's Br with OH, releasing HBr", "what_changes": "the surface", "here": "α-cristobalite SiO₂(101) with 4.9 single silanols per nm²"}, {"series": "on α-cristobalite SiO₂(101) with 4.9 single silanols per nm²: first MBr₄ binds at O–H and loses Br as HBr; and in this step H₂O replaces the grafted group's Br with OH, releasing HBr", "what_changes": "the central atom M", "here": "Hf"}, {"series": "on α-cristobalite SiO₂(101) with 4.9 single silanols per nm²: first HfL₄ binds at O–H and loses L as HL; and in this step H₂O replaces the grafted group's L with OH, releasing HL", "what_changes": "the ligand L", "here": "Br"}, {"series": "on α-cristobalite SiO₂(101) with 4.9 single silanols per nm²: first HfBr₄ binds at O–H and loses Br as HBr; and in this step HY replaces the grafted group's Br with Y, releasing HBr", "what_changes": "the molecule HY", "here": "H₂O"}], "method": {"structures": "The slab was cut from the bulk crystal, with two sheets of tetrahedra. Its lowest layers are held at the bulk's places, and their cut bonds are capped with H. Its top was annealed with the learned potential PET-MAD-S 1.6, and r²SCAN+rVV10 then chose among several forms. The cell has r²SCAN+rVV10's own lattice constants. A learned potential (or in a few steps a rule) proposed the step's product, and r²SCAN+rVV10 in our DFT code relaxed it and the surface before the step. Lower forms may exist. The periodic cell is 12.86 by 12.86 Å at 99°, with about 10 Å of vacuum along z. For this record each method relaxed all but the 40 held atoms again, in that same cell, by our quasi-Newton optimiser on VASP's forces, to 0.015 eV/Å unless a doubt says otherwise.", "dft": "Plane-wave PAW DFT in VASP 6.6.1, with a cutoff of 520 eV, the Γ point alone, Gaussian smearing of 0.01 eV, a dipole correction, and no spin unless a note says so. A value is r²SCAN+rVV10's unless it names another method.", "vibrations": "Each method's force constants are from central differences of its forces, at ±0.03 Å, or ±0.015 Å for an H on C, N, O, F or another H. Only the atoms whose positions are listed move: the added and the reacting groups, some other groups whose bond to H the step stretches, shortens or turns, and some of the atoms that hold them. The others are held in place, and atoms that a translation of the slab relates share their constants.", "bands": "A band gathers nearby modes with one assignment, and gives their summed intensity and their mean wavenumber, weighted by the intensities of r²SCAN+rVV10's modes. Another method's modes, and those with every moving H replaced by D, are matched by overlap, and left out where that is poor. Modes under 300 cm⁻¹ aren't given, nor the slab's own, nor most that are dark because like groups move out of phase. A band's coupling is the kinetic energy that the held neighbours would have as free masses, as a share of its own. It's stated from 4%, where the band is less sure, and the band is left out from 8%, or from 30% for a ligand's own motion. Some that are given still lie among the slab's own phonons, and would mix with them.", "assignments": "Our code makes the assignments, by each bond's share of the potential energy and the bends' kinetic energies. Shares are rough for bends, and for bonds in a ring or a bridge, so a name with a share under half is unsure too. “On” lists a group's bonded neighbours, and a dash says nothing of a bond's order. A skeletal bend changes the directions of the named atom's bonds to heavy atoms. Its share is scaled down above 1100 cm⁻¹, where such motion is mostly recoil. A group is called hydrogen-bonded if its H points towards a C, N, O or F within 2.2 Å, and weakly so within 2.6 Å. Those limits are 2.3 and 2.9 Å for a heavier chalcogen or halogen, and 1.8 and 2.05 Å for a hydride. A force constant is the Cartesian one between the bond's two atoms, along the bond, and not a valence one.", "intensities": "An intensity is the usual double-harmonic one, per mole of cells, for only the named directions of the field. The normal one is from the slope of the whole cell's dipole, so it includes the slab's screening, and is that for a field in the vacuum. That slope is found from the forces in fields of ±0.1 V/Å in PBEsol, and otherwise from the displacements. The in-plane one sums both directions, from PBEsol's Born charges by perturbation theory, with no dipole correction. These are rough on so few k-points, and what their sum misses zero by is taken off the slab's own heavy atoms. ", "anharmonicity": "“With anharmonicity” is an estimate for stretches of H, which takes each bond as a Morse oscillator whose exponent is from DFT's forces at ±0.06 Å, with one exponent for all of a carbon's H. It's rough for hydrogen-bonded groups."}, "known_errors": ["Against 27 measured bands of groups on oxides and nitrides, mostly as powders or films, r²SCAN+rVV10's wavenumbers (with anharmonicity for stretches of H, and otherwise harmonic) are a median 1.5% off, or 27 cm⁻¹, with 11 too high. 25 are within 6%, and the worst is 9% off. Of 24 differences of 20 cm⁻¹ or more between like bands, 19 have the right sign, and their median error is 60%. 2 more measured bands couldn't be matched with a calculated one. 1 hadn't finished, and couldn't turn the verdict. That missed our marks, which were a median of 2.5%, nine in ten within 6%, four signs in five, and differences to 50%.", "Intensities weren't checked on surfaces. In 21 measured bands of 8 small gases, r²SCAN+rVV10's are a median 18% off, and lie between 0.7 and 1.6 times the measured ones, which are themselves unsure by 10 to 20%.", "The former's intensities of over 10 km/mol changed by a median of under 1% (at most 87%).", "The former's intensities of over 10 km/mol changed by a median 3% (at most 25%).", "Wavenumbers are unscaled, and are for this one structure at rest, with its periodic images moving in phase. Overtones, Fermi resonances, line widths, temperature, other conformers and sites, and coupling to groups that are held are all left out."], "before_the_step": {"moving_atoms": "HfSi₅H₄O₅Br₃", "modes_given": "13 of 54", "bands": [{"assignment": "O–H stretch of weakly hydrogen-bonded OH on Si", "at": "O97 O107 O108", "modes": 3, "harmonic_per_cm": {"r²SCAN+rVV10": 3763, "rev-vdW-DF2": 3626, "PBEsol": 3582}, "range_per_cm": [3755, 3779], "by_field_per_cm": {"normal": 3757, "in_plane": 3764}, "with_anharmonicity_per_cm": 3571, "harmonic_with_D_per_cm": 2741, "bond_Å": {"r²SCAN+rVV10": 0.964, "rev-vdW-DF2": 0.975, "PBEsol": 0.979}, "force_constant_eV_per_Å2": 48.7, "hydrogen_bond": "2.54 Å from H to Br or O"}, {"assignment": "O–H stretch of hydrogen-bonded OH on Hf and Si", "at": "O105", "modes": 1, "harmonic_per_cm": {"r²SCAN+rVV10": 3511, "rev-vdW-DF2": 3368, "PBEsol": 3237}, "with_anharmonicity_per_cm": 3296, "harmonic_with_D_per_cm": 2557, "normal_intensity_km_per_mol": {"r²SCAN+rVV10": 0.7, "rev-vdW-DF2": 1.1, "PBEsol": 2.6}, "bond_Å": {"r²SCAN+rVV10": 0.979, "rev-vdW-DF2": 0.991, "PBEsol": 0.999}, "force_constant_eV_per_Å2": 42.4, "hydrogen_bond": "2.11 Å from H to O"}, {"assignment": "bend of OH on Hf and Si", "at": "O105", "modes": 1, "harmonic_per_cm": {"r²SCAN+rVV10": 1151, "rev-vdW-DF2": 1130, "PBEsol": 1161}, "harmonic_with_D_per_cm": 873}, {"assignment": "Si–O stretch of O on Hf and Si", "at": "O98", "share_percent": 53, "mixed_with": "Hf–O stretch of O on Hf and Si (27%)", "modes": 1, "harmonic_per_cm": {"r²SCAN+rVV10": 1024, "rev-vdW-DF2": 993, "PBEsol": 1004}, "harmonic_with_D_per_cm": 1026, "bond_Å": {"r²SCAN+rVV10": 1.621, "rev-vdW-DF2": 1.632, "PBEsol": 1.63}, "force_constant_eV_per_Å2": 22.9}, {"assignment": "Si–O stretch of OH on Si", "at": "O97 O107 O108", "share_percent": 65, "mixed_with": "motion of the slab's own bonds (21%)", "modes": 3, "harmonic_per_cm": {"r²SCAN+rVV10": 970, "rev-vdW-DF2": 945, "PBEsol": 957}, "range_per_cm": [930, 988], "by_field_per_cm": {"normal": 936, "in_plane": 975}, "harmonic_with_D_per_cm": 944, "bond_Å": {"r²SCAN+rVV10": 1.623, "rev-vdW-DF2": 1.637, "PBEsol": 1.633}, "force_constant_eV_per_Å2": 27.3}, {"assignment": "bend of OH on Si", "at": "O97 O107 O108", "share_percent": 56, "mixed_with": "Si–O stretch of OH on Si (26%); motion of the slab's own bonds (16%)", "coupling_percent": 4, "modes": 3, "harmonic_per_cm": {"r²SCAN+rVV10": 877, "rev-vdW-DF2": 855, "PBEsol": 860}, "range_per_cm": [863, 901], "by_field_per_cm": {"normal": 892, "in_plane": 873}, "harmonic_with_D_per_cm": 700}, {"assignment": "Si–O stretch of OH on Hf and Si", "at": "O105", "coupling_percent": 5, "modes": 1, "harmonic_per_cm": {"r²SCAN+rVV10": 825, "rev-vdW-DF2": 795, "PBEsol": 802}, "harmonic_with_D_per_cm": 808, "bond_Å": {"r²SCAN+rVV10": 1.677, "rev-vdW-DF2": 1.689, "PBEsol": 1.687}, "force_constant_eV_per_Å2": 18.4}], "strongest_left_out_for_their_coupling": ["torsion of OH on Si", "bend of OH on Hf and Si", "Hf–O stretch of OH on Hf and Si", "skeletal bend at Hf on three Br and two O"]}, "after_the_step": {"moving_atoms": "HfSi₅H₅O₆Br₂", "modes_given": "16 of 57", "bands": [{"assignment": "O–H stretch of OH on Si", "at": "O107 O108", "modes": 2, "harmonic_per_cm": {"r²SCAN+rVV10": 3794, "rev-vdW-DF2": 3652, "PBEsol": 3614}, "with_anharmonicity_per_cm": 3606, "harmonic_with_D_per_cm": 2763, "bond_Å": {"r²SCAN+rVV10": 0.963, "rev-vdW-DF2": 0.975, "PBEsol": 0.978}, "force_constant_eV_per_Å2": 49.3}, {"assignment": "O–H stretch of OH on Hf and Si", "at": "O105", "modes": 1, "harmonic_per_cm": {"r²SCAN+rVV10": 3745, "rev-vdW-DF2": 3628, "PBEsol": 3592}, "with_anharmonicity_per_cm": 3556, "harmonic_with_D_per_cm": 2726, "bond_Å": {"r²SCAN+rVV10": 0.966, "rev-vdW-DF2": 0.976, "PBEsol": 0.979}, "force_constant_eV_per_Å2": 47.6}, {"assignment": "O–H stretch of weakly hydrogen-bonded OH on Si", "at": "O97", "share_percent": 59, "mixed_with": "O–H stretch of hydrogen-bonded OH on Hf (41%)", "modes": 1, "harmonic_per_cm": {"r²SCAN+rVV10": 3663, "rev-vdW-DF2": 3517, "PBEsol": 3440}, "with_anharmonicity_per_cm": 3456, "harmonic_with_D_per_cm": 2669, "bond_Å": {"r²SCAN+rVV10": 0.971, "rev-vdW-DF2": 0.983, "PBEsol": 0.988}, "force_constant_eV_per_Å2": 46.0, "hydrogen_bond": "2.25 Å from H to O"}, {"assignment": "O–H stretch of hydrogen-bonded OH on Hf", "at": "O116", "share_percent": 59, "mixed_with": "O–H stretch of weakly hydrogen-bonded OH on Si (41%)", "modes": 1, "harmonic_per_cm": {"r²SCAN+rVV10": 3640, "rev-vdW-DF2": 3489, "PBEsol": 3389}, "with_anharmonicity_per_cm": 3430, "harmonic_with_D_per_cm": 2654, "bond_Å": {"r²SCAN+rVV10": 0.968, "rev-vdW-DF2": 0.98, "PBEsol": 0.987}, "force_constant_eV_per_Å2": 45.9, "hydrogen_bond": "1.93 Å from H to O"}, {"assignment": "Si–O stretch of O on Hf and Si", "at": "O98", "share_percent": 54, "mixed_with": "Hf–O stretch of O on Hf and Si (21%)", "modes": 1, "harmonic_per_cm": {"r²SCAN+rVV10": 1044, "rev-vdW-DF2": 1010, "PBEsol": 1023}, "harmonic_with_D_per_cm": 1042, "bond_Å": {"r²SCAN+rVV10": 1.61, "rev-vdW-DF2": 1.622, "PBEsol": 1.619}, "force_constant_eV_per_Å2": 25.6}, {"assignment": "bend of OH on Si", "at": "O97", "modes": 1, "harmonic_per_cm": {"r²SCAN+rVV10": 1023, "rev-vdW-DF2": 1023, "PBEsol": 1048}, "harmonic_with_D_per_cm": 793}, {"assignment": "bend of OH on Hf and Si", "at": "O105", "share_percent": 79, "modes": 1, "harmonic_per_cm": {"r²SCAN+rVV10": 986, "rev-vdW-DF2": 955, "PBEsol": 914}}, {"assignment": "Si–O stretch of OH on Si", "at": "O107 O108", "share_percent": 59, "mixed_with": "motion of the slab's own bonds (23%); bend of OH on Si (18%)", "modes": 2, "harmonic_per_cm": {"r²SCAN+rVV10": 951, "rev-vdW-DF2": 929, "PBEsol": 945}, "range_per_cm": [949, 954], "harmonic_with_D_per_cm": 926, "bond_Å": {"r²SCAN+rVV10": 1.628, "rev-vdW-DF2": 1.644, "PBEsol": 1.641}, "force_constant_eV_per_Å2": 26.8}, {"assignment": "Si–O stretch of OH on Si", "at": "O97 O107", "share_percent": 58, "mixed_with": "bend of OH on Si (21%); motion of the slab's own bonds (17%)", "modes": 2, "harmonic_per_cm": {"r²SCAN+rVV10": 899, "rev-vdW-DF2": 875, "PBEsol": 887}, "range_per_cm": [890, 912], "by_field_per_cm": {"normal": 906, "in_plane": 895}, "bond_Å": {"r²SCAN+rVV10": 1.636, "rev-vdW-DF2": 1.65, "PBEsol": 1.647}, "force_constant_eV_per_Å2": 25.1}, {"assignment": "bend of OH on Si", "at": "O108", "share_percent": 49, "mixed_with": "Si–O stretch of OH on Si (34%); motion of the slab's own bonds (17%)", "modes": 1, "harmonic_per_cm": {"r²SCAN+rVV10": 888, "rev-vdW-DF2": 871, "PBEsol": 884}}, {"assignment": "Si–O stretch of OH on Hf and Si", "at": "O105", "modes": 1, "harmonic_per_cm": {"r²SCAN+rVV10": 872, "rev-vdW-DF2": 844, "PBEsol": 862}, "harmonic_with_D_per_cm": 871, "bond_Å": {"r²SCAN+rVV10": 1.654, "rev-vdW-DF2": 1.665, "PBEsol": 1.657}, "force_constant_eV_per_Å2": 21.8}, {"assignment": "Hf–O stretch of OH on Hf", "at": "O116", "share_percent": 45, "mixed_with": "motion of the slab's own bonds (33%)", "coupling_percent": 25, "modes": 1, "harmonic_per_cm": {"r²SCAN+rVV10": 738, "rev-vdW-DF2": 720, "PBEsol": 751}, "harmonic_with_D_per_cm": 706, "bond_Å": {"r²SCAN+rVV10": 1.908, "rev-vdW-DF2": 1.917, "PBEsol": 1.912}, "force_constant_eV_per_Å2": 24.9}, {"assignment": "bend of OH on Hf", "at": "O116", "share_percent": 35, "mixed_with": "torsion of OH on Hf (31%)", "coupling_percent": 5, "modes": 1, "harmonic_per_cm": {"r²SCAN+rVV10": 570, "rev-vdW-DF2": 564, "PBEsol": 618}, "harmonic_with_D_per_cm": 430}], "strongest_left_out_for_their_coupling": ["bend of OH on Hf and Si", "torsion of OH on Si", "torsion of OH on Hf", "skeletal bend at Hf on two Br and three O"]}, "difference_spectrum": {"about": "r²SCAN+rVV10's harmonic spectrum of the moving groups alone, after the step less before, for a field along the normal, with Gaussian lines 20 cm⁻¹ wide at half height. A band that only shifts makes a loss beside a gain, though one of the two can be too low or too weak to be listed. Gases aren't included. Nor are any groups that were held, whose intensities can change by as much or more, as an adsorbate screens or turns them.", "peaks": [{"per_cm": 3794, "mostly": "O–H stretch of OH on Si"}, {"per_cm": 3757, "mostly": "O–H stretch of weakly hydrogen-bonded OH on Si"}, {"per_cm": 3732, "mostly": "O–H stretch of OH on Hf and Si"}, {"per_cm": 3663, "mostly": "O–H stretch of weakly hydrogen-bonded OH on Si"}, {"per_cm": 3642, "mostly": "O–H stretch of hydrogen-bonded OH on Hf"}, {"per_cm": 1151, "mostly": "bend of OH on Hf and Si"}], "held_groups": "By PBEsol's forces in fields of ±0.1 V/Å, and with each bond as a local mode, the held bonds' stretches' summed normal intensity goes from 171 to 298 km/mol for 3 O–H."}, "run_times": ["r²SCAN+rVV10 relaxation in VASP, after a rough warm-up in PBEsol, 2 runs (115 to 116 atoms): 745 to 1,663 s each on 32 vCPUs (AMD EPYC).", "r²SCAN+rVV10 force constants and dipole derivatives by finite differences in VASP, after a rough warm-up in PBEsol, 19 runs (115 to 116 atoms): 1,116 to 6,544 s each on 32 vCPUs (AMD EPYC, Intel Xeon).", "rev-vdW-DF2 relaxation in VASP, after a rough warm-up in PBEsol, 2 runs (115 to 116 atoms): 1,659 to 1,715 s each on 16 vCPUs (AMD EPYC).", "rev-vdW-DF2 force constants and dipole derivatives by finite differences in VASP, after a rough warm-up in PBEsol, 17 runs (115 to 116 atoms): 901 to 7,792 s each on 16 vCPUs (AMD EPYC, Intel Xeon).", "PBEsol relaxation in VASP, after a rough warm-up in PBEsol, 2 runs (115 to 116 atoms): 910 to 918 s each on 16 vCPUs (AMD EPYC, Intel Xeon).", "PBEsol force constants and dipole derivatives by finite differences in VASP, after a rough warm-up in PBEsol, 17 runs (115 to 116 atoms): 486 to 3,576 s each on 16 vCPUs (AMD EPYC, Intel Xeon).", "PBEsol Born charges by perturbation theory in VASP, after a rough warm-up in PBEsol, 2 runs (115 to 116 atoms): 2,077 to 18,769 s each on 16 vCPUs (AMD EPYC).", "PBEsol forces in two fields along the normal in VASP, after a rough warm-up in PBEsol, 2 runs (115 to 116 atoms): 242 to 473 s each on 16 vCPUs (AMD EPYC)."]}